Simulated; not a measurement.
{"material": "amorphous SiO₂/largely crystalline HfO₂ with an oxide layer of 50% Hg and 50% Mo", "family": "dipole layers between amorphous silica and largely crystalline hafnia", "design": {"dopant": "Mo", "codopant": "Hg", "share": 50}, "added_cations_1e14_per_cm2": {"Hg": 3.63, "Mo": 3.63}, "method": "Learned potentials made this structure. NEP89 quenched the two films, and PET-MAD relaxed them, and then, with every mass set to 25 u, melted the middle of the stack at 5000 K, held it at 3200 K for 4.5 ps, cooled it to 1400 K in 9 ps and then to 100 K, and relaxed it. r²SCAN at 500 eV (PAW, Γ point, dipole correction) then relaxed it for up to 12 steps, towards 0.12 eV/Å. Atoms tagged 0 stayed where the potentials put them, and those tagged 2 moved as one body. The undoped stacks' and crystalline oxides' values were calculated beforehand in the DFT code, with the same PAW files. A threshold shift is the vacuum step of a blank, which is the same stack with a layer of HfO₂, less this stack's.", "check_against_measurements": "This method missed its check: for six elements, differences between mean shifts were 0.32 V off, where 0.25 was allowed and predicting no change gives 0.44. That supports a large change's direction, and not its size. The other quantities are unchecked. No measured shift was compared for Hg. No measured shift was compared for Mo.", "limits": "There is no silicon channel, gate metal or fixed charge, and the layer was put at the interface by hand. The potentials have no explicit long-range electrostatics. PET-MAD's energies favour large dipoles more than r²SCAN's do, so it probably exaggerates differences between layers. The slab's free faces can set its gap. The melt's height is fixed by an assumed volume for each oxide, which the added thickness mostly repeats.", "note": "This is one small glass. Its step scatters from glass to glass by 0.6 to 1.2 V, depending on the layer, so only the mean of many is a prediction. A state's shares are as the DFT code divides it among the atoms, and another division would give other shares.", "zero_of_the_shifts": "The blank only adds HfO₂ to HfO₂, which should shift nothing, yet its vacuum step lies 0.26 ± 0.05 V from that of the stack with no layer, for an unknown cause. So the zero of these shifts is unsure by about that much, and those from the blank were mostly more negative than the measured ones.", "threshold_shift_of_all_cells_V": {"mean": -0.669, "standard_error": 0.073, "cells": 98, "mean_from_the_stack_with_no_layer": -0.416}, "r2SCAN": {"vacuum_step_hafnia_less_silica_eV": -0.378, "slab_gap_eV": 2.276, "highest_filled_state_shares": {"O": 0.94, "Si": 0.0, "Hf": 0.04, "Hg": 0.02, "Mo": 0.0}, "lowest_empty_state_shares": {"O": 0.44, "Si": 0.02, "Hf": 0.0, "Hg": 0.46, "Mo": 0.07}, "threshold_shift_V": -0.076, "largest_force_left_eV_per_angstrom": 0.851, "dopants": {"Hg": {"effective_coordination_number": 2.49, "oxygen_bond_angstrom": 2.077, "share_of_its_oxygens_on_Si": 0.36, "share_of_its_oxygens_on_Hf": 0.45}, "Mo": {"effective_coordination_number": 4.11, "oxygen_bond_angstrom": 1.803, "share_of_its_oxygens_on_Si": 0.06, "share_of_its_oxygens_on_Hf": 0.61}}, "Si_O_Si_bridges": 46, "oxygens_on_one_Si": 5, "O_O_bonds": 0}, "structure_from_the_learned_potentials": {"cell_angstrom": [10.5, 10.5, 30.0], "elements": "O O Si Si Si O O O Si O O Si O O Si O Si O Si Si O O O O O Si O Si O O O O Si O Si Si O O Si O O O O Si O O O O O O Si O O Si O O O O O O Si O Si O Si Si O O O Si Si O O O O O O O Hf O O Hf O Hf O Hf Hf O Hf O Hf Hf O O Hf O O O Hf O O O O O O Hf O O Hf O O Hf O O Hf O Hf O Hf O Hf Hf Hf O Hf O Hf O O O Hf O O O O O O O O O Hf O O Hf O O O O O O O O Hg O O Hg Mo O O Hg Mo O Hg O O O Mo Mo", "tags": "111000111001100110111010000111100000001000100111101011110011111010111000221111211121221112211211222122211221112111112111122122111212121122111112111111111111111111111111", "positions_angstrom": [[5.202, 7.825, 11.99], [9.716, 0.207, 10.745], [1.16, 6.718, 10.974], [5.177, 0.056, 6.795], [10.236, 8.836, 7.18], [8.065, 0.122, 8.494], [6.732, 4.208, 14.857], [1.736, 0.109, 10.368], [4.963, 2.448, 11.413], [1.141, 4.42, 7.574], [4.697, 5.555, 5.614], [1.892, 3.482, 11.558], [5.48, 3.433, 10.232], [2.021, 5.082, 5.209], [1.091, 3.98, 6.008], [3.261, 9.441, 12.672], [3.764, 8.419, 11.535], [6.965, 6.523, 6.757], [8.966, 9.843, 9.616], [4.859, 4.685, 9.422], [1.18, 6.395, 9.348], [5.476, 10.496, 8.358], [8.167, 6.608, 9.183], [4.266, 1.364, 6.395], [8.49, 2.088, 6.765], [3.159, 6.142, 5.74], [2.283, 10.496, 5.424], [4.791, 0.194, 9.819], [1.476, 5.048, 11.6], [1.488, 2.734, 10.119], [5.302, 5.995, 10.23], [9.384, 10.019, 6.384], [2.674, 8.983, 5.938], [4.204, 9.258, 6.515], [2.622, 1.268, 6.408], [8.585, 3.684, 6.421], [8.774, 4.814, 7.601], [2.877, 6.382, 7.327], [2.176, 1.39, 9.534], [6.706, 0.15, 6.188], [2.934, 7.616, 5.056], [1.292, 8.655, 6.769], [2.307, 1.099, 14.643], [8.154, 0.487, 6.916], [1.854, 2.555, 5.829], [8.251, 8.683, 10.506], [3.245, 4.656, 9.209], [4.137, 9.273, 10.171], [3.454, 3.003, 11.813], [9.471, 7.399, 6.988], [5.563, 4.011, 13.782], [7.084, 4.106, 5.83], [7.435, 6.466, 11.717], [1.018, 1.343, 13.662], [5.546, 0.904, 11.102], [0.578, 6.606, 16.274], [10.009, 3.853, 5.575], [5.543, 4.683, 7.978], [2.765, 7.171, 11.275], [9.908, 6.418, 11.261], [8.521, 7.08, 10.68], [5.376, 5.299, 12.822], [0.596, 9.973, 11.314], [2.164, 1.002, 7.967], [5.812, 6.38, 11.72], [2.068, 5.464, 8.39], [1.078, 2.682, 12.74], [3.781, 1.484, 9.687], [5.78, 2.724, 12.816], [8.352, 6.4, 7.62], [6.032, 5.204, 6.504], [10.206, 9.215, 8.761], [9.4, 3.356, 23.3], [1.894, 10.216, 22.681], [0.329, 2.343, 17.244], [4.654, 3.535, 20.128], [9.392, 8.197, 17.771], [0.715, 0.022, 12.81], [3.337, 8.616, 23.129], [10.212, 5.279, 21.338], [0.086, 6.151, 18.98], [6.999, 4.433, 16.947], [9.978, 8.7, 24.944], [5.876, 3.719, 21.808], [1.925, 1.621, 24.606], [3.106, 1.58, 22.943], [3.578, 8.774, 19.395], [5.097, 5.732, 21.982], [0.54, 4.289, 17.645], [4.154, 3.398, 23.095], [8.711, 1.437, 23.095], [0.645, 0.118, 20.945], [9.038, 4.79, 17.333], [6.835, 4.772, 23.84], [5.909, 10.474, 22.001], [2.078, 3.386, 19.191], [9.791, 7.05, 23.058], [7.237, 7.763, 24.871], [5.962, 6.636, 23.919], [9.95, 3.564, 19.38], [9.905, 10.191, 22.804], [1.529, 3.572, 22.806], [2.006, 8.668, 24.759], [6.899, 1.954, 22.177], [2.402, 10.387, 19.638], [0.651, 6.942, 24.519], [1.748, 6.832, 22.821], [10.084, 1.795, 21.49], [8.647, 5.158, 19.562], [2.446, 5.256, 20.908], [1.917, 5.047, 24.829], [3.444, 1.785, 19.459], [5.327, 1.217, 18.402], [4.719, 4.528, 17.268], [8.632, 9.001, 19.577], [4.525, 1.249, 21.212], [8.744, 5.26, 23.06], [5.852, 7.894, 14.482], [3.787, 5.069, 19.176], [1.181, 9.366, 16.873], [1.061, 6.875, 20.766], [3.048, 5.192, 23.12], [0.537, 3.404, 24.5], [7.796, 7.079, 19.75], [8.407, 8.559, 23.466], [9.92, 1.439, 24.787], [1.437, 0.927, 16.451], [7.704, 4.508, 21.337], [7.231, 9.964, 18.551], [7.404, 10.353, 23.463], [6.115, 7.412, 20.894], [9.941, 5.23, 24.84], [1.626, 4.089, 15.771], [5.421, 8.408, 22.682], [7.444, 6.914, 22.471], [2.88, 8.156, 21.218], [3.966, 6.783, 24.181], [4.332, 0.04, 23.367], [2.066, 1.796, 21.135], [10.487, 8.609, 20.626], [0.807, 3.476, 20.852], [7.606, 9.197, 21.302], [1.964, 7.629, 18.872], [0.712, 10.289, 24.393], [3.333, 6.357, 15.311], [2.421, 5.337, 17.719], [6.945, 6.49, 16.636], [2.941, 1.426, 17.529], [0.681, 8.379, 11.249], [5.266, 9.256, 20.369], [7.596, 2.466, 16.746], [4.673, 6.843, 19.469], [9.401, 5.286, 13.383], [10.384, 1.409, 14.836], [9.802, 0.204, 19.378], [9.021, 3.12, 14.841], [0.583, 7.759, 17.521], [6.901, 4.518, 18.901], [8.635, 7.397, 14.454], [8.753, 1.592, 18.175], [3.275, 4.811, 15.957], [4.621, 9.181, 17.587], [4.426, 10.177, 14.102], [5.365, 0.548, 15.696], [4.186, 3.824, 14.665], [7.316, 9.475, 16.182], [7.258, 7.809, 15.447], [5.853, 10.424, 17.313]]}, "structure_after_r2SCAN": {"cell_angstrom": [10.5, 10.5, 30.0], "elements": "O O Si Si Si O O O Si O O Si O O Si O Si O Si Si O O O O O Si O Si O O O O Si O Si Si O O Si O O O O Si O O O O O O Si O O Si O O O O O O Si O Si O Si Si O O O Si Si O O O O O O O Hf O O Hf O Hf O Hf Hf O Hf O Hf Hf O O Hf O O O Hf O O O O O O Hf O O Hf O O Hf O O Hf O Hf O Hf O Hf Hf Hf O Hf O Hf O O O Hf O O O O O O O O O Hf O O Hf O O O O O O O O Hg O O Hg Mo O O Hg Mo O Hg O O O Mo Mo", "tags": "111000111001100110111010000111100000001000100111101011110011111010111000221111211121221112211211222122211221112111112111122122111212121122111112111111111111111111111111", "positions_angstrom": [[5.268, 7.947, 11.959], [9.711, 0.227, 10.748], [1.303, 6.806, 10.96], [5.177, 0.056, 6.795], [10.236, 8.836, 7.18], [8.065, 0.122, 8.494], [7.04, 4.358, 14.605], [1.734, 0.197, 10.418], [4.947, 2.55, 11.458], [1.141, 4.42, 7.574], [4.697, 5.555, 5.614], [1.879, 3.574, 11.537], [5.471, 3.534, 10.289], [2.021, 5.082, 5.209], [1.091, 3.98, 6.008], [3.342, 9.57, 12.794], [3.827, 8.589, 11.617], [6.965, 6.523, 6.757], [8.982, 9.867, 9.607], [4.865, 4.751, 9.424], [1.212, 6.452, 9.352], [5.476, 10.496, 8.358], [8.182, 6.594, 9.183], [4.266, 1.364, 6.395], [8.49, 2.088, 6.765], [3.159, 6.142, 5.74], [2.283, 10.496, 5.424], [4.802, 0.303, 9.813], [1.56, 5.181, 11.593], [1.5, 2.815, 10.098], [5.316, 6.08, 10.21], [9.384, 10.019, 6.384], [2.674, 8.983, 5.938], [4.204, 9.258, 6.515], [2.622, 1.268, 6.408], [8.585, 3.684, 6.421], [8.774, 4.814, 7.601], [2.877, 6.382, 7.327], [2.18, 1.45, 9.527], [6.706, 0.15, 6.188], [2.934, 7.616, 5.056], [1.292, 8.655, 6.769], [2.022, 1.386, 14.72], [8.154, 0.487, 6.916], [1.854, 2.555, 5.829], [8.259, 8.706, 10.498], [3.248, 4.703, 9.238], [4.121, 9.418, 10.233], [3.418, 3.056, 11.849], [9.471, 7.399, 6.988], [5.632, 4.16, 13.803], [7.084, 4.106, 5.83], [7.427, 6.532, 11.723], [0.81, 1.556, 13.649], [5.544, 1.024, 11.104], [0.555, 7.144, 16.271], [10.009, 3.853, 5.575], [5.543, 4.683, 7.978], [2.835, 7.335, 11.308], [9.907, 6.435, 11.265], [8.482, 7.112, 10.646], [5.34, 5.418, 12.83], [0.6, 10.053, 11.367], [2.164, 1.002, 7.967], [5.79, 6.47, 11.707], [2.068, 5.464, 8.39], [0.956, 2.852, 12.676], [3.785, 1.578, 9.647], [5.744, 2.834, 12.87], [8.352, 6.4, 7.62], [6.032, 5.204, 6.504], [10.206, 9.215, 8.761], [9.319, 3.985, 23.341], [1.813, 10.846, 22.722], [0.189, 2.8, 17.18], [4.527, 4.222, 20.187], [9.325, 8.722, 17.797], [0.659, 0.156, 12.853], [3.256, 9.246, 23.171], [10.104, 5.891, 21.346], [-0.011, 6.693, 18.945], [6.951, 4.689, 17.048], [9.898, 9.33, 24.986], [5.761, 4.33, 21.861], [1.844, 2.251, 24.647], [3.025, 2.209, 22.984], [3.496, 9.38, 19.412], [5.007, 6.369, 22.035], [0.456, 4.754, 17.59], [4.073, 4.028, 23.137], [8.63, 2.067, 23.136], [0.569, 0.725, 20.997], [8.964, 5.106, 17.1], [6.754, 5.402, 23.882], [5.83, 11.104, 22.048], [1.942, 3.979, 19.201], [9.71, 7.68, 23.1], [7.156, 8.392, 24.912], [5.881, 7.266, 23.96], [9.86, 4.167, 19.366], [9.824, 10.821, 22.846], [1.448, 4.202, 22.848], [1.925, 9.297, 24.801], [6.825, 2.592, 22.216], [2.326, 10.998, 19.688], [0.57, 7.572, 24.561], [1.667, 7.461, 22.862], [9.995, 2.414, 21.498], [8.57, 5.768, 19.681], [2.337, 5.853, 20.941], [1.836, 5.677, 24.87], [3.359, 2.427, 19.536], [5.177, 1.899, 18.562], [4.664, 4.961, 17.424], [8.57, 9.6, 19.599], [4.453, 1.924, 21.281], [8.664, 5.889, 23.102], [5.982, 8.13, 14.355], [3.624, 5.719, 19.205], [1.178, 9.846, 17.06], [1.003, 7.493, 20.835], [2.967, 5.822, 23.162], [0.456, 4.034, 24.542], [7.692, 7.669, 19.75], [8.326, 9.189, 23.507], [9.84, 2.069, 24.829], [1.399, 1.375, 16.615], [7.605, 5.168, 21.378], [7.182, 10.65, 18.54], [7.323, 10.982, 23.505], [6.011, 8.037, 20.937], [9.86, 5.86, 24.882], [1.671, 4.479, 15.751], [5.34, 9.037, 22.724], [7.362, 7.556, 22.505], [2.798, 8.783, 21.26], [3.886, 7.413, 24.222], [4.252, 0.67, 23.409], [1.974, 2.424, 21.181], [10.392, 9.187, 20.654], [0.714, 4.081, 20.892], [7.523, 9.836, 21.293], [1.934, 8.09, 18.97], [0.632, 10.919, 24.435], [3.482, 6.611, 15.206], [2.367, 5.851, 17.634], [6.702, 6.74, 16.626], [2.864, 2.029, 17.568], [0.675, 8.43, 11.34], [5.164, 9.876, 20.413], [7.124, 2.624, 16.928], [4.6, 7.45, 19.491], [9.503, 6.802, 13.348], [10.009, 1.709, 14.63], [9.779, 0.767, 19.402], [8.531, 3.026, 14.568], [0.51, 8.21, 17.599], [6.97, 4.877, 18.938], [8.848, 7.851, 14.902], [8.664, 2.289, 18.347], [3.33, 5.148, 16.013], [4.581, 9.955, 17.685], [4.396, 10.509, 14.21], [5.286, 1.067, 15.683], [4.447, 4.06, 14.902], [7.046, 9.719, 16.286], [7.156, 8.119, 15.577], [5.814, 11.224, 17.413]]}, "run_times": ["melt and quench of 2 cells with the learned potential PET-MAD, 64 runs (168 atoms): 3,523 to 6,731 s each on 4 vCPUs (AMD EPYC, Intel Xeon).", "r²SCAN relaxation, 121 runs (168 atoms): 166 to 1,417 s each on 16 vCPUs (AMD EPYC, Intel Xeon).", "HSE06 single point, 3 runs (168 atoms): 482 to 1,076 s each on 16 vCPUs (AMD EPYC, Intel Xeon)."]}